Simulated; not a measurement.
{"formula": "Na2Ga2Te3S", "space_group": "C2", "property": "band gap", "method": {"name": "HSE06, without phonons or spin–orbit coupling, but for the values that name the coupling", "program": "dft", "known_error": "In our tests on 150 semiconductors to which it gave 1 to 4 eV, HSE06 missed the measured gap by 0.3 eV on average, and was up to about 1 eV too narrow in ionic ones."}, "notes": ["The change that spin–orbit coupling makes to the gap is from HSE06 made self-consistent with it.", "In our tests on 16 gaps under 4 eV, HSE06 with the coupling was 0.2 eV narrower than measured on average, and it can be 1 eV narrower in an ionic crystal."], "structure": {"cell": {"a": 11.652, "b": 7.056, "c": 6.863, "beta": 122.41}, "sites": [["Na", "4c", 0.0916, 0, 0.8265], ["Ga", "4c", 0.1191, 0.5422, 0.384], ["Te", "2a", 0, 0.3455, 0], ["Te", "4c", 0.2484, 0.2881, 0.7056], ["S", "2b", 0, 0.7151, 0.5]], "relaxed_in": "r²SCAN+rVV10", "starting_structure": "a calculated one from the Open Quantum Materials Database"}, "values": {"band_gap_eV": 2.61, "gap_type": "direct", "valence_top_at": "Γ", "conduction_bottom_at": "Γ", "least_direct_gap_eV": 2.61, "band_gap_with_spin_orbit_eV": 2.47, "least_direct_gap_with_spin_orbit_eV": 2.47}, "ground_state": {"method": "r²SCAN+rVV10", "program": "dft", "energy_above_hull_meV_per_atom": 22, "band_gap_eV": 2.24, "band_gap_with_spin_orbit_eV": 2.12, "magnetic_order": "none"}, "run_times": {"this_property": ["HSE06 single point with band energies, 2 runs (8 atoms): 10 s (16 k-points, bands at 1 k-point) and 30 s (48 k-points, bands at 5 k-points) on 16 vCPUs (Intel Xeon).", "HSE06+SOC single point with band energies (8 atoms, 16 k-points, bands at 1 k-point): 73 s on 16 vCPUs (Intel Xeon).", "Together these used 30 vCPU-minutes."]}}